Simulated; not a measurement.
{"molecule": "Cu(OH)(Me-amd)", "what": "The cross section and rate for the ionisation of (N,N'-dimethylacetamidinato)(hydroxo)copper by electrons, with its polarisability, in the gas", "formula": "C4H10CuN2O", "ligands": {"OH": "hydroxo", "Me-amd": "N,N'-dimethylacetamidinato"}, "about": "Each species is calculated as one molecule in vacuum, in its lowest form found. Molecules are chosen to fill series, and some have never been made.", "series": ["The ions of M(OH)(Me-amd), in the gas", "The ions of Cu(OH)X, in the gas", "The ions of Cu(OH)₂₋ₙ(Me-amd)ₙ, in the gas"], "method": {"structure": "The lowest form found of the neutral, a doublet, from starts that the learned potential OrbMol-v2 proposed. It was relaxed in ωB97X-D3(BJ), in PySCF.", "cross_section": "The binary-encounter-Bethe (BEB) model of Kim and Rudd (Phys. Rev. A 50, 3954), a formula with no fitted constant, on the binding and kinetic energies of Hartree–Fock orbitals from PySCF 2.15.1. Those are in def2-TZVP. The level with the largest share (97%) of the orbital that ωB97X-D3(BJ)'s ion lacks is moved to ωB97M-V's vertical ionisation energy, as is any that lies above that, and the others keep Hartree–Fock's energies, which are often too deep. The rates depend strongly on those levels, so they're rougher than the peak. It's the total over all the ions that a collision gives, but leaves out excitation followed by autoionisation. Orbitals of like energies are listed together. Atoms beyond Ne have that basis uncontracted, and SBKJC core potentials, after Huo and Kim (Chem. Phys. Lett. 319, 576). Ionisation from those cores is left out.", "on_G₀W₀'s_levels": "The same sum, on ωB97X-D3(BJ)'s orbitals in that basis, with their binding energies from PySCF's G₀W₀ (density-fitted, by analytic continuation), and with no level moved. Each estimates a band of the photoelectron spectrum, without spin–orbit coupling, though beyond about 20 eV a real band often breaks up into satellites. Levels that DFT puts deeper than 40 eV only keep DFT's energies, and are marked so. A level's make-up is Löwdin's, in the free atoms' orbitals. Each spin has levels of its own, which only roughly stand for the ion's multiplets.", "dipole_and_polarisability": "ωB97M-V without its VV10 term, in PySCF, with all electrons in x2c-TZVPPall and diffuse functions. The polarisability is the electronic part alone, from the dipole in small static fields."}, "checks_against_measurements": ["On 1 measured peak cross section of a transition metal's compound, BEB on Hartree–Fock's levels is off by 0.30 Å² (2.0%), but that is too few to judge. BEB on G₀W₀'s levels is off by 9.7%.", "The rates, and the cross sections away from the peak, aren't checked.", "On 23 measured first photoelectron bands of transition metals' compounds (mostly closed shells), G₀W₀ is off by a mean of 0.25 eV (2.6%) and at most 0.7 eV, which passes the limit of 5% that was set beforehand. Their deeper levels aren't checked.", "On 16 measured polarisabilities (of hydrides, halides, three metallocenes and OsO4), ωB97M-V is off by a mean of 0.31 Å³ (3.6%), which passes the limit of 6% that was set beforehand, as do its trends. It had no case like this one, so this counts as unchecked."], "vertical_ionisation_energy_eV": {"ωB97M-V": 7.71, "PBE0-D3(BJ)": 7.56, "r²SCAN-D4": 7.4, "B2GP-PLYP-D3(BJ)": 7.84}, "Hartree–Fock_orbitals_[binding_eV,kinetic_eV,electrons]": [[8.8, 47.0, 2, "moved to the ionisation energy"], [11.3, 72.5, 1], [11.6, 57.6, 3], [12.3, 49.5, 2], [12.3, 57.1, 2], [12.8, 41.5, 2], [14.7, 38.9, 2], [15.1, 108.7, 1], [15.3, 32.5, 3], [15.4, 76.8, 1], [15.5, 28.9, 1], [15.6, 36.4, 2], [15.9, 28.8, 2], [17.0, 103.2, 1], [17.1, 34.9, 1], [17.1, 133.7, 1], [17.7, 68.6, 1], [17.8, 255.4, 1], [17.9, 41.0, 2], [17.9, 112.0, 1], [18.3, 207.8, 1], [18.7, 205.5, 1], [19.3, 260.4, 2], [19.6, 49.8, 1], [19.6, 205.8, 1], [19.8, 80.8, 1], [20.2, 224.6, 1], [21.8, 247.2, 1], [24.0, 41.8, 1], [24.1, 53.1, 1], [26.3, 38.8, 2], [27.5, 38.4, 2], [31.4, 50.6, 2], [33.6, 73.4, 2], [34.7, 49.4, 2], [94.3, 138.2, 2], [96.7, 138.3, 2], [99.5, 139.7, 2], [144.2, 72.5, 1], [147.4, 73.0, 1], [306.7, 436.0, 8], [422.6, 601.8, 4], [557.4, 794.5, 2]], "BEB_cross_section_Å²": {"8 eV": 0.0527, "10 eV": 0.44, "12 eV": 0.853, "15 eV": 2.14, "20 eV": 5.4, "30 eV": 10.8, "50 eV": 15.9, "70 eV": 17.5, "100 eV": 17.6, "200 eV": 14.9, "500 eV": 9.31, "1000 eV": 5.82}, "its_peak": {"eV": 86, "Å²": 17.7}, "BEB_rate_coefficient_for_Maxwellian_electrons_m³_per_s": {"kT = 2 eV": {"value": 5.6e-16, "with_the_methods'_highest_and_lowest_ionisation_energies": [5.2e-16, 6.6e-16]}, "kT = 3 eV": {"value": 3.6e-15, "with_the_methods'_highest_and_lowest_ionisation_energies": [3.4e-15, 3.9e-15]}, "kT = 5 eV": {"value": 2.1e-14, "with_the_methods'_highest_and_lowest_ionisation_energies": [2.1e-14, 2.2e-14]}, "kT = 10 eV": {"value": 1.1e-13, "with_the_methods'_highest_and_lowest_ionisation_energies": [1.1e-13, 1.1e-13]}}, "on_G₀W₀'s_levels": {"G₀W₀_levels_[binding_eV,kinetic_eV,electrons,make-up]": [[8.0, 55.0, 2, "83% N 2p"], [9.3, 112.5, 1, "39% O 2p, 30% N 2p"], [9.9, 95.5, 1, "65% O 2p"], [10.0, 61.6, 1, "73% O 2p"], [10.2, 93.9, 1, "66% O 2p"], [10.5, 91.7, 1, "39% N 2p, 20% Cu 3d"], [10.8, 167.3, 1, "52% Cu 3d"], [10.9, 77.5, 1, "39% N 2p"], [11.0, 57.2, 1, "53% O 2p, 27% N 2p"], [11.3, 119.9, 1, "32% Cu 3d, 24% C 2p"], [11.5, 91.8, 1, "33% N 2p, 29% Cu 3d"], [11.7, 251.4, 1, "94% Cu 3d"], [11.9, 124.5, 1, "37% Cu 3d"], [12.1, 205.0, 1, "72% Cu 3d"], [12.3, 141.6, 1, "41% Cu 3d"], [12.5, 191.8, 1, "69% Cu 3d"], [12.5, 250.6, 2, "92% Cu 3d"], [13.2, 148.9, 1, "49% Cu 3d, 23% C 2p"], [13.4, 108.4, 1, "35% C 2p, 31% Cu 3d"], [13.8, 43.2, 1, "49% C 2p, 25% N 2p"], [14.3, 33.6, 2, "54% C 2p, 32% H 1s"], [14.3, 178.7, 1, "62% Cu 3d"], [14.6, 31.7, 3, "57% C 2p, 32% H 1s"], [14.7, 34.3, 1, "58% C 2p, 28% H 1s"], [14.8, 40.5, 1, "51% C 2p, 29% H 1s"], [14.9, 28.7, 1, "54% C 2p, 30% H 1s"], [15.4, 84.8, 2, "54% O 2p"], [15.8, 32.0, 2, "54% C 2p, 20% N 2p"], [16.4, 34.2, 1, "49% C 2p, 25% N 2p"], [16.5, 50.1, 3, "42% C 2p, 26% N 2p"], [17.5, 43.1, 2, "36% C 2p"], [21.3, 43.9, 2, "31% C 2s, 29% H 1s"], [23.2, 39.1, 2, "39% C 2s, 25% H 1s"], [24.0, 39.7, 2, "50% C 2s, 26% H 1s"], [26.7, 51.0, 2, "44% N 2s, 24% C 2p"], [28.9, 74.3, 2, "76% O 2s"], [29.4, 50.1, 2, "42% N 2s, 33% C 2s"], [80.7, 137.6, 4, "100% Cu 3p", "DFT's"], [82.3, 138.4, 2, "100% Cu 3p", "DFT's"], [125.1, 72.3, 2, "99% Cu 3s", "DFT's"], [280.6, 435.5, 8, "99% C 1s", "DFT's"], [391.8, 601.3, 4, "100% N 1s", "DFT's"], [521.6, 793.9, 2, "100% O 1s", "DFT's"]], "BEB_cross_section_Å²": {"8 eV": 0.00222, "10 eV": 0.329, "12 eV": 1.06, "15 eV": 2.68, "20 eV": 6.61, "30 eV": 12.6, "50 eV": 18.3, "70 eV": 20.0, "100 eV": 20.2, "200 eV": 17.3, "500 eV": 10.9, "1000 eV": 6.85}, "its_peak": {"eV": 88, "Å²": 20.3}, "BEB_rate_coefficient_for_Maxwellian_electrons_m³_per_s": {"kT = 2 eV": 5.9e-16, "kT = 3 eV": 4.1e-15, "kT = 5 eV": 2.5e-14, "kT = 10 eV": 1.3e-13}, "agreement": "Its first level, at 7.97 eV, is 3% above ωB97M-V's vertical ionisation energy. Its peak is 15% above that on Hartree–Fock's levels, and its rate at kT = 3 eV is 16% above theirs."}, "in_ωB97M-V": {"dipole_moment_D": 4.52, "mean_polarisability_Å³": 14.9}, "atoms_in_ωB97X-D3(BJ)_Å": "Cu 0.000 0.000 0.000; O -0.019 0.165 -1.774; H -0.577 0.853 -2.148; C 1.793 1.557 2.197; N 0.895 0.560 1.663; C 0.041 -0.152 2.381; C -0.087 -0.119 3.878; N -0.724 -0.896 1.593; C -1.860 -1.651 2.065; H 1.265 2.406 2.668; H 2.491 1.132 2.941; H 2.403 1.961 1.377; H -1.046 0.344 4.158; H -0.087 -1.143 4.280; H 0.727 0.449 4.346; H -2.274 -2.238 1.233; H -2.672 -1.009 2.457; H -1.581 -2.364 2.862", "run_times": ["ωB97X-D3(BJ) relaxations of a neutral species, with its vibrations, and its single points in four functionals and with spin–orbit coupling, and its ions at that structure, its Hartree–Fock orbitals and its dipole in small fields, in PySCF (18 atoms): 3,144 s on 8 vCPUs (AMD EPYC).", "ωB97X-D3(BJ) single points of a neutral and its cation, with the neutral's Hartree–Fock orbitals and G0W0 levels, in PySCF (18 atoms): 204 s on 8 vCPUs (AMD EPYC)."]}